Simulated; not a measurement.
{"formula": "BaSr2MnSe4", "space_group": "Cmcm", "property": "orbital make-up of the electronic states", "method": {"name": "r²SCAN+rVV10, with Löwdin's projections of the states", "program": "our DFT code", "known_error": "In our tests on 61 crystals, our DFT code and VASP agreed within 0.05 eV on a centre and 1 point on a share nine times in ten, but another choice of orbitals often changes a share by 10 to 60% of itself, and typically moves a centre by 0.1 eV, or by 0.3 for an early metal's d and 0.7 for a metal's p."}, "notes": ["Our DFT code projects the states on free atoms' orbitals, made orthogonal by Löwdin's method, and our own script averages over energy, so counts and shares are approximate.", "A shell's centre is the mean energy of the middle 80% of its filled states, over all its element's atoms, and its marks are the means around their 10% and 90% points. Its count includes its share of the bonds, so a formally empty shell has one too.", "Energies are from the valence-band top, and states are counted down to −12 eV, or −17 for Ba 5p and Se 4p. A shell may have gaps between its marks, so its centre is a mean and needn't be a level. Weight in a distant band can pull a mark far out, and the centre too.", "The shares of the highest filled and the lowest empty state are means over any states that are degenerate with them. Those within 0.3 eV can differ, since a flatter band nearby can outweigh that state.", "The rest of the states lies in shells that aren't named, such as most elements' outer s, or in no orbital, as between the atoms. Most metals' empty p shells aren't projected on, so their neighbours' counts and shares take in part of that weight.", "The empty d shells of Ba and Sr are projected on for the shares, and not for the counts.", "The d shells of Ba and Sr are wide enough to take in part of the neighbours' states, so their weight in the filled states can be too high.", "These states are calculated without spin–orbit coupling, which would split Ba 5p and Se 4p.", "The remaining notes are on the crystal's structure and ground state.", "Without a U, the gap in r²SCAN+rVV10 of a compound with moments on an open d shell can be several times too narrow.", "r²SCAN+rVV10 can choose the wrong magnetic order, or give one to a crystal that really has none."], "structure": {"cell": {"a": 4.357, "b": 14.578, "c": 15.095}, "sites": [["Ba", "4c", 0, 0.1129, 0.25], ["Sr", "8f", 0, 0.3686, 0.0522], ["Mn", "4c", 0, 0.8424, 0.25], ["Se", "4a", 0, 0, 0], ["Se", "4c", 0, 0.4371, 0.25], ["Se", "8f", 0, 0.2688, 0.6249]], "relaxed_in": "r²SCAN+rVV10", "starting_structure": "a calculated one from the Alexandria database"}, "values": {"filled_shells": {"Ba 5p": {"electrons_per_atom": 6.0, "centre_eV": -12.74, "lower_mark_eV": -13.2, "upper_mark_eV": -11.8}, "Mn 3d": {"electrons_per_atom": 5.4, "centre_eV": -2.57, "lower_mark_eV": -3.4, "upper_mark_eV": -0.7}, "Se 4p": {"electrons_per_atom": 5.4, "centre_eV": -1.61, "lower_mark_eV": -3.3, "upper_mark_eV": -0.5}}, "shares_within_0.3_eV_of_the_valence_band_top_percent": {"Se 4p": 74, "Mn 3d": 17, "Sr 4d": 5, "Ba 5d": 1, "the rest": 3}, "shares_within_0.3_eV_of_the_conduction_band_bottom_percent": {"Ba 5d": 37, "Mn 3d": 33, "Sr 4d": 15, "Se 4p": 4, "the rest": 12}, "shares_of_the_highest_filled_state_percent": {"Se 4p": 78, "Mn 3d": 15, "Sr 4d": 4, "the rest": 2}, "shares_of_the_lowest_empty_state_percent": {"Ba 5d": 43, "Sr 4d": 23, "Mn 3d": 22, "Se 4p": 2, "the rest": 11}}, "ground_state": {"method": "r²SCAN+rVV10", "program": "our DFT code", "energy_above_hull_meV_per_atom": 39, "magnetic_order": "antiferromagnetic"}, "notes_on_the_results": {"notes": ["The highest energy at which Ba 5p holds most of the states is −12.57 eV, and the next band begins 0.10 eV above that."]}, "run_times": {"this_property": ["Our DFT code, r²SCAN+rVV10 single point with density of states, 2 runs (32 atoms, 36 k-points, 224-point k-mesh for the density of states, spin-polarised): 5.1 to 5.5 min each on 16 vCPUs (AMD EPYC).", "Of these, the runs added for the analysis of the shells (methods run: r²SCAN+rVV10) used 82 vCPU-minutes.", "Of these, the runs added for the analysis of the band edges (methods run: r²SCAN+rVV10) used 88 vCPU-minutes.", "A calculation may also rest on runs that weren't added for it."]}}